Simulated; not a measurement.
{"formula": "NiRh3Ga4", "space_group": "Fmmm", "property": "optical response and colour of a metal", "method": {"name": "r²SCAN", "program": "dft", "known_error": "In our tests on 21 metals, its reflectance near 633 nm missed the measured one by 4 percentage points in the median, but by 19 to 28 in copper, TiN and AuAl₂, and in an earlier test by 38 in VN."}, "notes": ["The spectrum is that of independent particles, without local fields or spin–orbit coupling. The free electrons' damping isn't calculated, but taken as 0.1 eV. The transitions between bands are smeared by 0.1 eV, and their lifetimes, which would smooth peaks and dips, are left out.", "A reflectance is a flat surface's at normal incidence, and the colour is that of its mirror reflection in daylight. They and ε are means over polarisations. The film is free-standing and has that mean ε, and the sunlight is AM1.5G. The sphere is far smaller than the wavelength, and a value for a range is a mean over photon energy.", "The lowest plasmon is taken as the first energy at which ε₁ rises through zero with an ε₂ under 2, or under 5 if that zero is sharp. The strongest peak of energy loss can lie far higher. Over 8 eV ε₁ often grazes zero, so the plasmon can be many eV wide, and another zero could have counted. Its energy hasn't been tested against measurement."], "structure": {"cell": {"a": 5.786, "b": 6.376, "c": 11.476}, "sites": [["Ni", "4a", 0, 0, 0], ["Rh", "4b", 0, 0, 0.5], ["Rh", "8i", 0, 0, 0.2462], ["Ga", "16j", 0.25, 0.25, 0.1231]], "relaxed_in": "r²SCAN", "starting_structure": "a calculated one from the Alexandria database"}, "values": {"unscreened_plasma_energy_of_free_electrons_eV": 5.73, "least_unscreened_plasma_energy_over_polarisations_eV": 4.39, "polarisation_of_plasmon_and_onset": "along b", "lowest_plasmon_eV": 18.92, "interband_onset_eV": null, "reflectance_percent": {"450 nm": 45, "550 nm": 45, "633 nm": 49, "650 nm": 50}, "permittivity_at_633_nm": {"ε1": 1.5, "ε2": 13}, "interband_ε2": {"0.5 eV": 31, "0.75 eV": 24, "1 eV": 16, "1.25 eV": 14, "1.5 eV": 13, "2 eV": 12, "3 eV": 12, "5 eV": 6.0}, "colour_CIELAB": {"L*": 73, "a*": 1, "b*": 1, "C*": 1}, "sunlight_absorbed_by_an_opaque_piece_percent": 43, "daylight_through_a_10_nm_film_percent": 32, "width_of_hyperbolic_range_eV": 0.0, "absorption_of_a_small_sphere_in_water_um2_per_um3": {"400 to 700 nm": 18, "700 to 1350 nm": 7.1}, "mean_interband_ε2_from_800_to_2500_nm": 19}, "ground_state": {"method": "r²SCAN", "program": "dft", "energy_above_hull_meV_per_atom": 44, "magnetic_order": "none"}, "notes_on_the_results": {"notes": ["The free electrons' plasma energy is 5.73 eV (5.2 along a, 7.2 along b and 4.4 along c). The plasmon is given for light polarised along b, where the crystal conducts best. That polarisation's ε₁ first rises through zero at 3.64 eV, but with an ε₂ of 7.7 that is too damped to count as a plasmon. The lowest zero that is sharp, or has little loss, is the plasmon at 18.92 eV.", "Up to 8 eV, the mean ε₂ of the transitions between bands has local peaks of 12 at 5.9 eV and 12 at 6.9 eV. For light polarised along b, the ε₂ of the transitions between bands is already over 1 at 0.3 eV, the lowest energy that is looked at, so no onset is given. A clear window, in which it stays under 1 just above the plasmon, is looked for only where the plasmon lies under 5 eV.", "At 633 nm, by axis, ε is 5.3 + 14i along a, −5.8 + 8.8i along b and 5.1 + 15i along c. Depending on the polarisation, it reflects 44% along a, 58% along b and 45% along c, a contrast of 14 points.", "Between 0.5 and 5 eV, a small sphere of it in water absorbs with its most prominent peak at 4.32 eV, where its cross-section for each volume is 43 μm² per μm³ and ε is 1.1 + 7.6i for the polarisation that absorbs most. The sphere's plasmon needs ε₁ near −3.5 and a small ε₂.", "From 1.47 eV to 3.26 eV, ε₁ is negative for one polarisation and positive for another, and that is the widest of several such stretches. But to count as hyperbolic it has to be larger in size than ε₂ in both, and no such range is 0.05 eV wide. Within that stretch it comes nearest at 1.84 eV, where ε is 4.6 + 14i along a, −8.6 + 9.3i along b and 5.5 + 14i along c."]}, "run_times": {"this_property": ["r²SCAN single point with independent-particle optics (8 atoms, 600 k-points, 117 bands, k·p interpolation between the k-points): 2.3 min on 4 vCPUs (AMD EPYC)."]}}